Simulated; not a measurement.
{"formula": "NbB", "space_group": "Cmcm", "property": "a calculation that gave no result", "of": {"calculation": "a search for hops corrected by DFT", "settings": {"ion": "B", "by": "interstitial", "directions": 1}}, "method": {"name": "a search for hops corrected by DFT, for the crystal as relaxed in r²SCAN", "program": "UPET 0.3.1, and the DFT code"}, "structure": {"cell": {"a": 3.299, "b": 8.744, "c": 3.166}, "sites": [["Nb", "4c", 0, 0.1453, 0.25], ["B", "4c", 0, 0.4417, 0.25]], "relaxed_in": "r²SCAN", "starting_structure": "a measured one from the Crystallography Open Database"}, "ground_state": {"method": "r²SCAN", "program": "dft", "energy_above_hull_meV_per_atom": 0, "magnetic_order": "none"}, "notes_on_the_results": {"notes": ["No barrier is given for interstitial B, since DFT didn't settle the saddle in 10 steps from the learned potential's structure. The search ran in the learned potential PET-MAD, in a supercell of 48 atoms that repeats every 8.7 Å, with the crystal's lattice held. The interstitial is neutral, since the crystal is a metal. As the potential relaxes it in this supercell, without DFT, the interstitial can rest in several forms. Form A is at (0.00, 0.32, 0.25), with 1 B at 1.51 Å and 3 Nb at 1.91 to 2.24 Å. Form B, which is 0.20 eV higher, is at (0.00, 0.66, 0.25), with 3 B at 1.76 to 1.88 Å and 4 Nb at 1.99 to 2.26 Å. Form C, which is 0.42 eV higher, is at (0.00, 0.16, 0.75), with 2 B at 1.75 Å and 2 Nb at 1.96 Å. Form D, which is 1.25 eV higher, is at (0.50, 0.03, 0.03), with 2 B at 1.49 to 1.53 Å and 4 Nb at 2.12 to 2.30 Å. In r²SCAN, form A is the lowest, and form B is 0.06 eV higher and form D is 1.03 eV higher. Energies are counted from the interstitial's lowest form, and the potential's values, in the same supercell, are in brackets. Those, and the lengths of the hops, come from structures that the potential relaxed and DFT didn't. The interstitial's hop calculated in r²SCAN is one from form A to form D, in which 2 atoms move together, by 1.04 and 0.92 Å, with its saddle at 1.79 eV (1.30). DFT's steps broke off before they had settled the saddle at 1.79 eV, so that energy is only the last step's, and is no result. The potential's own energies, on structures that it relaxed and DFT didn't, give 1.30 eV in this supercell. Taken as they stand, DFT's give a path along c at 1.79 eV. That figure comes from a run that broke down, so it is no result. In the supercell the potential has 1.30 eV for the saddle that limits its own easiest path, and on the same structures, with no atom moved, a second potential, PET-OMat, has 1.08 eV."]}, "run_times": {"this_calculation": ["The learned potential PET-MAD, relaxations and nudged elastic bands for an interstitial's hops (49 atoms, at least 13 paths, minima and saddles relaxed again with 289 atoms): 58 min on 16 vCPUs (Intel Xeon).", "The learned potential PET-MAD, finite-difference Hessian to precondition DFT's steps, 4 runs (49 atoms): 49 to 57 s each on 4 vCPUs (AMD EPYC), summing to 3.5 min.", "r²SCAN single point, 18 runs (49 atoms, 5×5×5 k-mesh): 27 s to 1.7 min each on 16 vCPUs, summing to 18 min.", "Together these used 21 vCPU-hours."]}}